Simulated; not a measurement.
{"series": "Competing phases: rutile TiO₂ with 2 In for Ti in 8 formula units, made neutral, in the lowest arrangement found, stress-free", "what_changes": "what makes it neutral", "about": "These values are gathered from the members' own records, and the series may have further members that aren't given here. A pair of members is compared in the methods that have both. The methods disagree on it if two put it in opposite orders, each by more than any stated margin, and it's otherwise too close to tell if one is within that margin. Signs are counted likewise. A percentage is null where the mean size is within the margin. Agreement between methods doesn't show that they're right.", "quantities": [{"quantity": "the anatase phase's energy over the rutile one's, in meV per formula unit", "methods_and_checks": ["DFT in VASP at 0 K, in small ordered cells, from structures that the learned potential PET-MAD proposed. Each functional has its own relaxations, but for HSE06, which is on the r²SCAN+rVV10 structures. Of the checks against measurements that bear on such cells, r²SCAN+rVV10 passed none and missed 1, as the members' records say. A doped cell is one arrangement in one shape of cell, either of which can decide the sign of a change. Every method here puts undoped anatase, brookite and α-PbO₂-type TiO₂ below rutile, though all three are measured to lie above it."], "members": [{"member": "1 Mo for Ti", "note": "As the cell repeats, its added Mo and In atoms form endless rows of sites under 4.7 Å apart. The anatase cell ends in another form in r²SCAN+rVV10 than in PBEsol and the LDA, so their values are for different structures, in which some distances differ by about 2.3 Å or more, even at one volume. The anatase cell is partly rebuilt, since in r²SCAN+rVV10 its framework has 2 bonds that the ideal phase lacks. HSE06's energy for the anatase cell isn't for the form that r²SCAN+rVV10 kept, but for another of that functional's relaxed forms, which HSE06 puts 20 meV per formula unit lower.", "r²SCAN+rVV10": 66.9, "PBEsol": 8.6, "LDA": 26.3, "HSE06": -4.1}, {"member": "1 O vacancy", "note": "As the cell repeats, its added In atoms form endless sheets of sites under 4.7 Å apart. The anatase cell ends in another form in PBEsol than in r²SCAN+rVV10 and the LDA, so their values are for different structures, in which some distances differ by about 1.8 Å or more, even at one volume. From some starts the learned potential relaxed the anatase cell into another structure, which it put about 73 meV per formula unit lower, so that cell is probably only metastable. The anatase cell may be better seen as another phase, since in PBEsol 2 of its Ti's octahedra have twisted into trigonal prisms. The anatase cell is partly rebuilt, since in r²SCAN+rVV10 its framework has 5 bonds that the ideal phase lacks. The anatase cell is partly rebuilt, since in PBEsol its framework has 2 bonds that the ideal phase lacks. The anatase cell is partly rebuilt, since in the LDA its framework has 6 bonds that the ideal phase lacks. The anatase cell is at the edge of what counts as that phase, since in the LDA its bonds or its shape have changed by more than the search itself allowed. HSE06's energy for the anatase cell isn't for the form that r²SCAN+rVV10 kept, but for another of that functional's relaxed forms, which HSE06 puts 4 meV per formula unit lower.", "r²SCAN+rVV10": -7.2, "PBEsol": -12.6, "LDA": -5.5, "HSE06": 10.0}, {"member": "1 W for Ti", "note": "As the cell repeats, its added W and In atoms form endless rows of sites under 4.7 Å apart.", "r²SCAN+rVV10": 58.7, "PBEsol": -5.5, "LDA": 18.2, "HSE06": -23.8}, {"member": "2 Cl for O", "note": "As the cell repeats, its added In atoms form endless sheets of sites under 4.7 Å apart. From some starts the learned potential relaxed the anatase cell into another structure, which it put about 20 meV per formula unit lower, so that cell is probably only metastable.", "r²SCAN+rVV10": 64.5, "PBEsol": -2.1, "LDA": 71.6, "HSE06": -64.9}, {"member": "2 F for O", "note": "As the cell repeats, its added In atoms form endless sheets of sites under 4.7 Å apart.", "r²SCAN+rVV10": 64.7, "PBEsol": -3.8, "LDA": 23.0, "HSE06": -34.8}, {"member": "2 Sb for Ti", "note": "As the cell repeats, its added In and Sb atoms form an endless network of sites under 4.7 Å apart.", "r²SCAN+rVV10": 137.7, "PBEsol": 60.9, "LDA": 102.2, "HSE06": 39.9}, {"member": "2 Ta for Ti", "note": "As the cell repeats, its added Ta and In atoms form endless sheets of sites under 4.7 Å apart.", "r²SCAN+rVV10": 47.6, "PBEsol": -19.0, "LDA": 11.1, "HSE06": -52.2}, {"member": "2 interstitial H", "note": "As the cell repeats, its added In atoms form endless sheets of sites under 4.7 Å apart. The rutile cell ends in another form in r²SCAN+rVV10 than in PBEsol and the LDA, so their values are for different structures, in which some distances differ by about 1.6 Å or more, even at one volume.", "r²SCAN+rVV10": 79.9, "PBEsol": 8.6, "LDA": 32.7, "HSE06": 5.3}, {"member": "2 interstitial Li", "note": "As the cell repeats, its added In and Li atoms form an endless network of sites under 4.7 Å apart.", "r²SCAN+rVV10": 68.3, "PBEsol": 22.3, "LDA": 41.9, "HSE06": 6.5}], "agreement": {"margin": 1.5, "all methods": {"on_each_member's_sign": {"agree": 3, "disagree": 6}, "on_each_pair's_order": {"agree": 19, "disagree": 15, "too_close_to_tell": 2}}, "PBEsol against r²SCAN+rVV10": {"on_each_member's_sign": {"agree": 5, "disagree": 4}, "on_each_pair's_order": {"agree": 31, "disagree": 2, "too_close_to_tell": 3}, "mean_difference": -58.2, "mean_absolute_difference_as_percent_of_the_mean_size": 87.9, "mean_absolute_difference_in_changes_between_members_as_percent_of_their_mean_size": 55.0}, "LDA against r²SCAN+rVV10": {"on_each_member's_sign": {"agree": 9, "disagree": 0}, "on_each_pair's_order": {"agree": 30, "disagree": 4, "too_close_to_tell": 2}, "mean_difference": -28.8, "mean_absolute_difference_as_percent_of_the_mean_size": 46.5, "mean_absolute_difference_in_changes_between_members_as_percent_of_their_mean_size": 54.5}, "HSE06 against r²SCAN+rVV10": {"on_each_member's_sign": {"agree": 3, "disagree": 6}, "on_each_pair's_order": {"agree": 23, "disagree": 10, "too_close_to_tell": 3}, "mean_difference": -77.7, "mean_absolute_difference_as_percent_of_the_mean_size": 123.2, "mean_absolute_difference_in_changes_between_members_as_percent_of_their_mean_size": 111.8}}}, {"quantity": "the α-PbO₂-type phase's energy over the rutile one's, in meV per formula unit", "methods_and_checks": ["DFT in VASP at 0 K, in small ordered cells, from structures that the learned potential PET-MAD proposed. Each functional has its own relaxations, but for HSE06, which is on the r²SCAN+rVV10 structures. Of the checks against measurements that bear on such cells, r²SCAN+rVV10 passed none and missed 1, as the members' records say. A doped cell is one arrangement in one shape of cell, either of which can decide the sign of a change. Every method here puts undoped anatase, brookite and α-PbO₂-type TiO₂ below rutile, though all three are measured to lie above it."], "members": [{"member": "1 Mo for Ti", "note": "As the cell repeats, its added Mo and In atoms form endless rows of sites under 4.7 Å apart.", "r²SCAN+rVV10": -70.2, "PBEsol": -60.0, "LDA": -79.1, "HSE06": -38.0}, {"member": "1 O vacancy", "note": "As the cell repeats, its added In atoms form endless sheets of sites under 4.7 Å apart. The α-PbO₂-type cell is partly rebuilt, since its framework has 3 bonds that the ideal phase lacks.", "r²SCAN+rVV10": 5.4, "PBEsol": 22.2, "LDA": -2.7, "HSE06": 55.0}, {"member": "1 W for Ti", "note": "As the cell repeats, its added W and In atoms form endless rows of sites under 4.7 Å apart.", "r²SCAN+rVV10": -85.0, "PBEsol": -73.7, "LDA": -87.6, "HSE06": -59.1}, {"member": "2 Cl for O", "note": "As the cell repeats, its added In atoms form endless sheets of sites under 4.7 Å apart. The α-PbO₂-type cell ends in a different form in each functional, so their values are for different structures, in which some distances differ by about 1.4 Å or more, even at one volume. The α-PbO₂-type cell is partly rebuilt, since in r²SCAN+rVV10 and the LDA its framework has 2 bonds that the ideal phase lacks. The α-PbO₂-type cell is partly rebuilt, since in PBEsol its framework has 4 bonds that the ideal phase lacks. HSE06's energy for the α-PbO₂-type cell isn't for the form that r²SCAN+rVV10 kept, but for another of that functional's relaxed forms, which HSE06 puts 11 meV per formula unit lower. ", "r²SCAN+rVV10": 18.7, "PBEsol": 12.3, "LDA": 20.0, "HSE06": 9.6}, {"member": "2 F for O", "note": "As the cell repeats, its added In atoms form endless sheets of sites under 4.7 Å apart.", "r²SCAN+rVV10": -38.0, "PBEsol": -29.0, "LDA": -40.2, "HSE06": -19.0}, {"member": "2 Sb for Ti", "note": "As the cell repeats, its added In and Sb atoms form an endless network of sites under 4.7 Å apart.", "r²SCAN+rVV10": -63.4, "PBEsol": -57.0, "LDA": -64.8, "HSE06": -45.2}, {"member": "2 Ta for Ti", "note": "As the cell repeats, its added Ta and In atoms form endless sheets of sites under 4.7 Å apart.", "r²SCAN+rVV10": -100.7, "PBEsol": -88.7, "LDA": -98.3, "HSE06": -83.4}], "agreement": {"margin": 1.5, "all methods": {"on_each_member's_sign": {"agree": 6, "disagree": 1}, "on_each_pair's_order": {"agree": 19, "disagree": 2}}, "PBEsol against r²SCAN+rVV10": {"on_each_member's_sign": {"agree": 7, "disagree": 0}, "on_each_pair's_order": {"agree": 20, "disagree": 1}, "mean_difference": 8.47, "mean_absolute_difference_as_percent_of_the_mean_size": 18.9, "mean_absolute_difference_in_changes_between_members_as_percent_of_their_mean_size": 14.5}, "LDA against r²SCAN+rVV10": {"on_each_member's_sign": {"agree": 6, "disagree": 1}, "on_each_pair's_order": {"agree": 21, "disagree": 0}, "mean_difference": -2.79, "mean_absolute_difference_as_percent_of_the_mean_size": 7.1, "mean_absolute_difference_in_changes_between_members_as_percent_of_their_mean_size": 9.4}, "HSE06 against r²SCAN+rVV10": {"on_each_member's_sign": {"agree": 7, "disagree": 0}, "on_each_pair's_order": {"agree": 19, "disagree": 2}, "mean_difference": 21.9, "mean_absolute_difference_as_percent_of_the_mean_size": 44.9, "mean_absolute_difference_in_changes_between_members_as_percent_of_their_mean_size": 37.4}}}]}